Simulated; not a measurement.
{"formula": "ZnC", "space_group": "P6_3/mmc", "property": "orbital make-up of the electronic states", "method": {"name": "r²SCAN+rVV10, with Löwdin's projections of the states", "program": "our DFT code", "known_error": "In our tests on 61 crystals, our DFT code and VASP agreed within 0.05 eV on a centre and 1 point on a share nine times in ten, but another choice of orbitals often changes a share by 10 to 60% of itself, and typically moves a centre by 0.1 eV, or by 0.3 for an early metal's d and 0.7 for a metal's p."}, "notes": ["Our DFT code projects the states on free atoms' orbitals, made orthogonal by Löwdin's method, and our own script averages over energy, so counts and shares are approximate.", "A shell's centre is the mean energy of the middle 80% of its filled states, over all its element's atoms, and its marks are the means around their 10% and 90% points. Its count includes its share of the bonds, so a formally empty shell has one too.", "In our tests against measurement (in arXiv:1505.05245 and arXiv:2007.11150), r²SCAN put the d states of Zn and Cd 1.6 to 3.2 eV too high.", "Energies are from the Fermi level, and states are counted down to −17 eV. A shell may have gaps between its marks, so its centre is a mean and needn't be a level. Weight in a distant band can pull a mark far out, and the centre too.", "Densities of states are of both spins, and are converged to about 5%, except beside narrow peaks and in dips. Those at the Fermi level are averaged over about 0.1 eV, so beside a steep edge they take in its tail."], "caution": "Some of these results are doubtful; see the notes after them.", "structure": {"cell": {"a": 2.474, "c": 19.844}, "sites": [["Zn", "4f", "1/3", "2/3", 0.567], ["C", "2b", 0, 0, 0.25], ["C", "2c", "1/3", "2/3", 0.25]], "relaxed_in": "r²SCAN+rVV10", "starting_structure": "a calculated one from the Alexandria database"}, "values": {"filled_shells": {"Zn 3d": {"electrons_per_atom": 10.0, "centre_eV": -7.62, "lower_mark_eV": -8.5, "upper_mark_eV": -7.0}, "C 2p": {"electrons_per_atom": 2.9, "centre_eV": -7.5, "lower_mark_eV": -13.5, "upper_mark_eV": -3.3}}, "states_at_the_fermi_level_per_eV_per_atom": 0.14, "mean_states_per_eV_per_atom_in_ranges_from_the_fermi_level": {"−1.5 to 0 eV": 0.17, "−0.3 to 0 eV": 0.14, "0 to 0.3 eV": 0.16, "0 to 1.5 eV": 0.17}, "shares_at_the_fermi_level_percent": {"C 2p": 14, "Zn 3d": 2, "the rest": 84}, "states_at_the_fermi_level_per_eV_per_atom_of_its_element": {"Zn 3d": 0.005, "C 2p": 0.039}}, "ground_state": {"method": "r²SCAN+rVV10", "program": "our DFT code", "energy_above_hull_meV_per_atom": 90, "magnetic_order": "none"}, "notes_on_the_results": {"notes": ["Within 1.5 eV of the Fermi level the density of states, per eV and atom and averaged over about 0.1 eV, is highest (0.27) at +1.05 eV. Within 1.5 eV of the Fermi level it is lowest (0.097) at +0.40 eV.", "The rest of the states lies in shells that aren't named, such as most elements' outer s, or in no orbital, as between the atoms. At the Fermi level it is so large that the named shells are a poor description. Most metals' empty p shells aren't projected on, so their neighbours' counts and shares take in part of that weight."]}, "run_times": {"this_property": ["Our DFT code, r²SCAN+rVV10 single point with density of states (8 atoms, 768 k-points, 3,600-point k-mesh for the density of states): 8 s on 16 vCPUs (AMD EPYC)."]}}